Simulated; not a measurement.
{"formula": "ZrNbO4F", "space_group": "P222_1", "property": "Raman spectrum", "method": {"name": "harmonic modes at Γ, from force constants, Born charges and Raman tensors by perturbation theory in r²SCAN, with Placzek's formula for a powder's areas at 532 nm and 300 K, off resonance", "program": "The DFT code, with our own scripts for the modes, their symmetries and their areas", "known_error": "In our tests on 40 insulators, half of 110 measured Raman lines were met within 1.4%, and nine in ten within 7%; the line of largest area was the one that is measured strongest in 8 of 10 crystals (whose spectra we took from memory), and no efficiency was set against a measured one."}, "notes": ["Strongest means of largest area. Widths aren't calculated, and a narrow line may stand taller.", "Only a few kinds of bond are examined in naming a mode's motion, so it may also stretch others.", "Stability away from Γ wasn't calculated.", "The remaining notes are on the crystal's structure and ground state.", "In a wide-gap oxide of Ti, V, Nb, Ta, Mo or W, the gap in r²SCAN is typically 0 to 15% below the measured edge of absorption, by our tests."], "caution": "Some of these results are doubtful; see the notes after them.", "values": {"lines_allowed_by_symmetry": 39, "strongest_line_cm-1": 813, "strongest_line_percent_of_area": 30, "strongest_line_efficiency_1e-9_per_cm_per_sr": 520, "total_efficiency_1e-9_per_cm_per_sr": 1700, "lines": [{"frequency_cm-1": 98, "symmetry": "B1", "area_percent_of_strongest": "<1", "kinetic_energy_and_motion": "Zr 56%, O 22%"}, {"frequency_cm-1": 105, "symmetry": "B1", "area_percent_of_strongest": 5, "kinetic_energy_and_motion": "O 34%, Zr 30%, F 22%"}, {"frequency_cm-1": 115, "symmetry": "B3", "area_percent_of_strongest": 2, "kinetic_energy_and_motion": "Zr 48%, Nb 37%"}, {"frequency_cm-1": 130, "symmetry": "A", "area_percent_of_strongest": 2, "kinetic_energy_and_motion": "Nb 72%, O 26%"}, {"frequency_cm-1": 148, "symmetry": "B3", "area_percent_of_strongest": "<1", "kinetic_energy_and_motion": "F 87%"}, {"frequency_cm-1": 153, "symmetry": "B1", "area_percent_of_strongest": "<1", "kinetic_energy_and_motion": "Zr 54%, Nb 33%"}, {"frequency_cm-1": 158, "symmetry": "B2", "area_percent_of_strongest": 11, "kinetic_energy_and_motion": "O 58%, F 32%"}, {"frequency_cm-1": 158, "symmetry": "B1", "area_percent_of_strongest": 2, "kinetic_energy_and_motion": "F 65%, O 18%"}, {"frequency_cm-1": 167, "symmetry": "A", "area_percent_of_strongest": "<1", "kinetic_energy_and_motion": "F 85%"}, {"frequency_cm-1": 176, "symmetry": "B2", "area_percent_of_strongest": "<1", "kinetic_energy_and_motion": "F 49%, O 33%"}, {"frequency_cm-1": 211, "symmetry": "B3", "area_percent_of_strongest": 65, "kinetic_energy_and_motion": "Zr 54%, O 35%"}, {"frequency_cm-1": 218, "symmetry": "A", "area_percent_of_strongest": 10, "kinetic_energy_and_motion": "Zr 83%"}, {"frequency_cm-1": 224, "symmetry": "B1", "area_percent_of_strongest": "<1", "kinetic_energy_and_motion": "O 91%"}, {"frequency_cm-1": 225, "symmetry": "B2", "area_percent_of_strongest": "<1", "kinetic_energy_and_motion": "O 68%, Nb 24%"}, {"frequency_cm-1": 234, "symmetry": "B2", "area_percent_of_strongest": "<1", "kinetic_energy_and_motion": "O 94%"}, {"frequency_cm-1": 247, "symmetry": "B1", "area_percent_of_strongest": "<1", "kinetic_energy_and_motion": "O 76%, Nb 21%"}, {"frequency_cm-1": 258, "symmetry": "B1", "area_percent_of_strongest": "<1", "kinetic_energy_and_motion": "O 85%"}, {"frequency_cm-1": 260, "symmetry": "B3", "area_percent_of_strongest": "<1", "kinetic_energy_and_motion": "O 95%"}, {"frequency_cm-1": 281, "symmetry": "B2", "area_percent_of_strongest": 2, "kinetic_energy_and_motion": "O 83%"}, {"frequency_cm-1": 291, "symmetry": "B1", "area_percent_of_strongest": 4, "kinetic_energy_and_motion": "O 79%, Nb 19%"}, {"frequency_cm-1": 300, "symmetry": "A", "area_percent_of_strongest": 3, "kinetic_energy_and_motion": "O 87%"}, {"frequency_cm-1": 305, "symmetry": "B1", "area_percent_of_strongest": 9, "kinetic_energy_and_motion": "O 66%, Nb 33%"}, {"frequency_cm-1": 325, "symmetry": "B3", "area_percent_of_strongest": 2, "kinetic_energy_and_motion": "O 77%"}, {"frequency_cm-1": 356, "symmetry": "B2", "area_percent_of_strongest": "<1", "kinetic_energy_and_motion": "Nb 45%, O 42%"}, {"frequency_cm-1": 389, "symmetry": "B2", "area_percent_of_strongest": "<1", "kinetic_energy_and_motion": "O 83%, Zr 15%"}, {"frequency_cm-1": 391, "symmetry": "A", "area_percent_of_strongest": 23, "kinetic_energy_and_motion": "O 96%"}, {"frequency_cm-1": 400, "symmetry": "B3", "area_percent_of_strongest": 4, "kinetic_energy_and_motion": "O 67%, Zr 30%"}, {"frequency_cm-1": 420, "symmetry": "B2", "area_percent_of_strongest": "<1", "kinetic_energy_and_motion": "Nb 64%, O 21%"}, {"frequency_cm-1": 465, "symmetry": "B1", "area_percent_of_strongest": "<1", "kinetic_energy_and_motion": "F 86%"}, {"frequency_cm-1": 469, "symmetry": "B3", "area_percent_of_strongest": "<1", "kinetic_energy_and_motion": "F 86%"}, {"frequency_cm-1": 478, "symmetry": "B1", "area_percent_of_strongest": "<1", "kinetic_energy_and_motion": "O 92%; stretches Nb–O"}, {"frequency_cm-1": 504, "symmetry": "A", "area_percent_of_strongest": 30, "kinetic_energy_and_motion": "O 98%"}, {"frequency_cm-1": 642, "symmetry": "B3", "area_percent_of_strongest": "<1", "kinetic_energy_and_motion": "O 100%; stretches Nb–O"}, {"frequency_cm-1": 677, "symmetry": "B1", "area_percent_of_strongest": 1, "kinetic_energy_and_motion": "O 97%; stretches Nb–O"}, {"frequency_cm-1": 710, "symmetry": "B2", "area_percent_of_strongest": "<1", "kinetic_energy_and_motion": "O 95%"}, {"frequency_cm-1": 772, "symmetry": "A", "area_percent_of_strongest": 50, "kinetic_energy_and_motion": "O 93%; stretches Nb–O"}, {"frequency_cm-1": 784, "symmetry": "B3", "area_percent_of_strongest": "<1", "kinetic_energy_and_motion": "O 88%; stretches Nb–O"}, {"frequency_cm-1": 813, "symmetry": "A", "area_percent_of_strongest": 100, "kinetic_energy_and_motion": "O 94%; stretches Nb–O"}, {"frequency_cm-1": 894, "symmetry": "B3", "area_percent_of_strongest": "<1", "kinetic_energy_and_motion": "O 99%; stretches Nb–O"}], "optical_modes_by_where_symmetry_allows_them": {"Raman": "8A", "Raman and infrared": "12B1 + 9B2 + 10B3"}, "mean_electronic_permittivity": 4.27}, "structure": {"cell": {"a": 4.147, "b": 6.215, "c": 7.241}, "sites": [["Zr", "2c", 0, 0.4548, 0.25], ["Nb", "2a", 0.9051, 0, 0], ["O", "2a", 0.4809, 0, 0], ["O", "2c", 0, 0.1103, 0.25], ["O", "4e", 0.0151, 0.3097, 0.5554], ["F", "2d", 0.5, 0.4361, 0.25]], "relaxed_in": "r²SCAN", "starting_structure": "a calculated one, made by putting other elements into a structure from the Materials Project or the Crystallography Open Database and relaxing it with the learned potential PET-OMat"}, "ground_state": {"method": "r²SCAN", "program": "dft", "energy_above_hull_meV_per_atom": 37, "magnetic_order": "none"}, "notes_on_the_results": {"notes": ["The line at 211 cm⁻¹ is 65% as strong as the strongest, so the calculation's error could make them change places.", "In the vibration at 813 cm⁻¹, with the largest move of an atom taken as 0.1 Å, the first-order changes of length include 0.00 to +0.11 Å for Nb–O (1.76 to 1.99 Å long, and changing most at 1.76) and −0.05 to −0.01 Å for Zr–O (2.03 to 2.39 Å long, and changing most at 2.03).", "For the three strongest lines, the sites with at least 15% of the kinetic energy are: O1 (57%) and O3 (36%) in the A line at 813 cm⁻¹; Zr (54%) and O3 (34%) in the B3 line at 211 cm⁻¹; O3 (61%) and O1 (31%) in the A line at 772 cm⁻¹. An element's sites are numbered in the structure's order.", "Polar modes are given at their transverse frequencies, with only the Raman area that is scattered within about 15 cm⁻¹ of those. Their longitudinal and oblique waves scatter at other frequencies, up to 930 cm⁻¹, and are left out of the lines, the total and the shares."]}, "run_times": {"this_property": ["r²SCAN DFPT Γ-point phonons, permittivity and Born charges with their ground state (14 atoms, 48 k-points, further k-points of its own for the field's response): 77 s on 4 vCPUs (Intel Xeon 6975P-C).", "r²SCAN DFPT Raman tensors and χ⁽²⁾ with their ground state (14 atoms, 36 k-points, 96-point k-mesh for the density and further k-points of its own for the field's response): 52 s on 16 vCPUs (AMD EPYC).", "Together these used 19 vCPU-minutes."]}}